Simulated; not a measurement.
{"formula": "SmIrGe2", "space_group": "Immm", "property": "electric field gradients and quadrupole couplings", "method": {"name": "r²SCAN", "program": "our DFT code", "known_error": "These runs use's own PAW data, which differ from the ground state's."}, "notes": ["The gradients are for atoms at rest. Vzz is the tensor's principal value of largest size. A coupling is the size of eQVzz/h, for the isotope's tabulated quadrupole moment Q (Stone, IAEA, INDC(NDS)-0833, 2021). A site's number counts its element's sites in the structure's order.", "Spin–orbit coupling is left out, which can move the gradients at and beside Ir. In our tests it moved some heavy elements' by next to nothing, and Bi's in Bi₂Se₃ by over half.", "In our tests on five metals of lanthanides with 4f in the core, each relaxed in both codes, our DFT code's and VASP's gradients at atoms other than the lanthanide and Pt differed by up to a quarter, and small ones and their asymmetries by more.", "Any hyperfine field from the 4f moments of Sm is left out.", "The remaining notes are on the crystal's structure and ground state.", "Sm is calculated as trivalent, with its 4f electrons held in the core, so their moment and levels are left out. Its PAW file is pslibrary's, regenerated with an added f projector that was set by agreement with VASP.", "The ground state's values with spin–orbit coupling are our DFT code's without it, plus the changes that VASP finds in r²SCAN, since our DFT code can't add it with our PAW files that hold 4f electrons in the core."], "caution": "Some of these results are doubtful; see the notes after them.", "structure": {"cell": {"a": 4.328, "b": 8.9, "c": 16.144}, "sites": [["Sm", "4g", 0, 0.2404, 0], ["Sm", "4i", 0, 0, 0.2065], ["Ir", "8l", 0, 0.2476, 0.3542], ["Ge", "4i", 0, 0, 0.4221], ["Ge", "4j", 0.5, 0, 0.077], ["Ge", "8l", 0, 0.3449, 0.1999]], "relaxed_in": "r²SCAN", "starting_structure": "a calculated one from the Materials Project"}, "values": {"sites": {"Sm1": {"Vzz_1e21_V_per_m2": null}, "Sm2": {"Vzz_1e21_V_per_m2": null}, "Ir": {"Vzz_1e21_V_per_m2": -16.0, "asymmetry": 0.8, "Vzz_axis": "towards a neighbouring Ge", "isotope": "191Ir", "quadrupole_coupling_size_MHz": 316, "highest_NQR_line_MHz": 174}, "Ge1": {"Vzz_1e21_V_per_m2": -15.2, "asymmetry": 0.36, "isotope": "73Ge", "quadrupole_coupling_size_MHz": 72.2, "highest_NQR_line_MHz": 11.9}, "Ge2": {"Vzz_1e21_V_per_m2": -6.17, "asymmetry": 0.39, "isotope": "73Ge", "quadrupole_coupling_size_MHz": 29.2, "highest_NQR_line_MHz": 4.81}, "Ge3": {"Vzz_1e21_V_per_m2": 11.7, "asymmetry": 0.26, "isotope": "73Ge", "quadrupole_coupling_size_MHz": 55.3, "highest_NQR_line_MHz": 9.17}}}, "ground_state": {"method": "r²SCAN", "program": "our DFT code", "energy_above_hull_meV_per_atom": 0, "magnetic_order_without_4f_moments": "none"}, "notes_on_the_results": {"notes": ["In 10²¹ V/m², Vzz comes out as +12.6 (asymmetry 0.62) at Sm1 and −6.52 (asymmetry 0.49) at Sm2. That isn't given as a value, since the 4f electrons are frozen as a round shell, which leaves out their own gradient.", "By Löwdin's projections in our DFT code, Ir's d orbitals hold 8.08 electrons, and dxy + dx²−y² − (dxz + dyz)/2 − dz² is −0.02, with z along the axis of Vzz. These counts move charge from anions to cations, so they compare only between sites with like neighbours, and to about 0.03 electron. A positive imbalance makes Vzz more positive, but uneven p orbitals, which aren't counted, often outweigh it.", "The gradient at Ir is less sure than the known error says.", "At Ge1, Ge2 and Ge3, a coarser mesh of k-points may change the gradient by up to a quarter, or by 0.04 × 10²¹ V/m² where it is small.", "The remaining notes are on the crystal's structure and ground state.", "Learned potentials relaxed some other structures of this formula and put them higher, and DFT didn't calculate them, so one may still be lower."]}, "run_times": {"this_property": ["Our DFT code, r²SCAN single point with electric field gradients (16 atoms, 648 k-points): 2.8 min on 4 vCPUs (Intel Xeon).", "Our DFT code, r²SCAN single point with electric field gradients on a coarser k-mesh as a check (16 atoms, 288 k-points): 2.1 min on 4 vCPUs (Intel Xeon).", "Our DFT code, r²SCAN single point (16 atoms, 288 k-points): 24 s on 16 vCPUs (AMD EPYC).", "Together these used 26 vCPU-minutes."]}}